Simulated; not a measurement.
{"formula": "C8H12Cl2O4", "space_group": "P2_1/c", "property": "effective masses", "method": {"name": "r²SCAN+rVV10 without spin–orbit coupling or phonons, as the bare bands' conductivity masses, averaged over each edge's carriers at 300 K", "program": "The DFT code and BoltzTraP2 26.3.1"}, "notes": ["A carrier's mass is the harmonic mean over directions.", "The distance to the next band is the least at one k-point, among the states within 0.1 eV of the edge.", "A density-of-states mass gives the effective density of states at 300 K, and can lie under the conductivity mass where a band isn't parabolic.", "Values are capped at 50 mₑ. A heavier mass is only rough, and the interpolation's noise can make it far too light.", "Coordinates of k are in the reciprocal axes of the conventional cell.", "The remaining notes are on the crystal's structure and ground state.", "In a crystal of molecules, the gap in r²SCAN+rVV10 was typically 35 to 45% narrower than by G₀W₀ in our tests."], "values": {"electron_mass_mₑ": 8.8, "electron_masses_by_direction_mₑ": {"along b": 4.8, "at 3° from c": 12, "at 3° from the normal to the bc plane": 22}, "electron_density_of_states_mass_mₑ": 14, "effective_density_of_conduction_states_at_300_K_per_cm3": 1.2e+21, "conduction_bottom_at": "near k = (0.06, 0, 0.28)", "distance_to_the_next_conduction_band_eV": 0.0, "hole_mass_mₑ": 28, "hole_masses_by_direction_mₑ": {"normal to the ab plane": 15, "along b": 42, "along a": "over 50"}, "hole_density_of_states_mass_mₑ": 17, "effective_density_of_valence_states_at_300_K_per_cm3": 1.7e+21, "valence_top_at": "Γ", "distance_to_the_next_valence_band_eV": 0.0}, "structure": {"cell": {"a": 7.834, "b": 9.579, "c": 6.912, "beta": 100.99}, "sites": [["C", "4e", 0.0165, 0.0751, 0.4723], ["C", "4e", 0.143, 0.1495, 0.6302], ["C", "4e", 0.3947, 0.5596, 0.7493], ["C", "4e", 0.4395, 0.1301, 0.7779], ["H", "4e", 0.0659, 0.0771, 0.3343], ["H", "4e", 0.105, 0.6343, 0.0539], ["H", "4e", 0.1023, 0.1455, 0.7727], ["H", "4e", 0.163, 0.2582, 0.5922], ["H", "4e", 0.3571, 0.6047, 0.8799], ["H", "4e", 0.413, 0.0524, 0.271], ["O", "4e", 0.3084, 0.0779, 0.648], ["O", "4e", 0.4269, 0.2225, 0.8936], ["Cl", "4e", 0.222, 0.5876, 0.5451]], "relaxed_in": "r²SCAN+rVV10", "starting_structure": "a measured one from the Crystallography Open Database"}, "ground_state": {"method": "r²SCAN+rVV10", "program": "dft", "energy_above_hull_meV_per_atom": 205, "magnetic_order": "none"}, "notes_on_the_results": {"notes": ["Holes, whose edge lies at Γ: 15.2 mₑ normal to the ab plane, 42.4 along b and 61 along a, with a harmonic mean of 28.4. Their density-of-states mass, with all bands and valleys, is 16.9 mₑ. At the edge's own wavevector, the next band lies 0.06 eV lower. Among the states within 0.1 eV of the edge, that vertical distance falls to zero.", "The interpolation failed our checks on a uniform k-mesh of 108 points, so these masses are from one of 288, with any finer points near the band edges.", "The remaining notes are on the crystal's structure and ground state.", "Its volume ends 9% smaller than in the measured structure from which it began. The calculation leaves out thermal and zero-point expansion."], "on_the_method": {"known_error": "We have no test on crystals of molecules or on bands as narrow as its electrons' and holes', whose masses depend strongly on the functional, and whose real carriers often hop as small polarons."}}, "run_times": {"this_property": ["r²SCAN+rVV10 single point with band energies, 13 runs (52 atoms, 20 k-points): from 6 s (bands at 1 k-point) to 97 s (bands at 628 k-points) on 16 vCPUs (AMD EPYC), summing to 7.5 min.", "BoltzTraP2, band interpolation and Boltzmann transport (52 atoms, 11 bands, 512 irreducible k-points): 5 s on 4 vCPUs (Intel Xeon).", "BoltzTraP2, band interpolation and Boltzmann transport (52 atoms, 11 bands, 2,032 irreducible k-points): 98 s on 32 vCPUs (AMD EPYC).", "Together these used 2.9 vCPU-hours."]}}